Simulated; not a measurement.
{"formula": "Au6ZnSb", "space_group": "C2/m", "property": "Mössbauer parameters", "of": {"nucleus": "121Sb"}, "method": {"name": "r²SCAN", "program": "dft", "known_error": "In our tests its isomer shifts missed 16 measured ones by 0.5 mm/s on average, and its quadrupole couplings missed 83 measured ones of various elements, three of them Sb's, by 10% in the median."}, "notes": ["The parameters are for atoms at rest. Velocities are for the γ ray of 37.13 keV. The coupling is eQVzz, for the ground level's tabulated quadrupole moment Q of −543 mb (Stone, IAEA, INDC(NDS)-0833, 2021).", "The isomer shift is against InSb, from the density at the nucleus by a straight line that is fitted to the measured shifts of 16 sites. In our tests that line put InSb itself at +0.47 mm/s, and not at zero. How well it ranks similar crystals hasn't been tested.", "Spin–orbit coupling is left out, which can move the gradients at and beside Au and Sb. In our tests it moved some heavy elements' by next to nothing, and Bi's in Bi₂Se₃ by over half."], "caution": "The crystal's structure or ground state is in some doubt; see the notes after the results.", "values": {"sites": {"Sb": {"isomer_shift_mm_per_s": -3.66, "quadrupole_coupling_mm_per_s": 2.6, "Vzz_1e21_V_per_m2": -5.93, "asymmetry": 0.37, "Vzz_axis": "towards a neighbouring Au"}}}, "structure": {"cell": {"a": 7.344, "b": 7.166, "c": 6.635, "beta": 121.89}, "sites": [["Au", "4i", 0.2808, 0, 0.4672], ["Au", "8j", 0.1016, 0.2166, 0.7504], ["Zn", "2a", 0, 0, 0], ["Sb", "2b", 0, 0.5, 0]], "relaxed_in": "r²SCAN", "starting_structure": "a calculated one from the Alexandria database"}, "ground_state": {"method": "r²SCAN", "program": "dft", "energy_above_hull_meV_per_atom": 79, "magnetic_order": "none"}, "notes_on_the_results": {"notes": ["By Löwdin's projections, Sb's valence shell holds 1.90 s and 3.50 p electrons, of which the p orbital along the axis of Vzz holds 1.19 electrons, and the two across it 1.15 each on average. These counts move charge from anions to cations, so they compare only between sites with like neighbours, and to about 0.03 electron. In our tests an imbalance of under 0.2 electron followed the gradient poorly. In a few test crystals an s electron was worth about −19 mm/s of shift, and a p electron +1.", "The remaining notes are on the crystal's structure and ground state.", "The crystal's relaxation moved far from the starting structure."]}, "run_times": {"this_property": ["r²SCAN single point with electric field gradients, 2 runs (8 atoms): 25 s (1,350 k-points) and 44 s (2,873 k-points) on 16 vCPUs (AMD EPYC).", "r²SCAN single point (8 atoms, 600 k-points): 16 s on 16 vCPUs (AMD EPYC).", "Together these used 23 vCPU-minutes."]}}